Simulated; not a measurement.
{"formula": "Y4ScMg5", "space_group": "P4/mmm", "property": "electric field gradients and quadrupole couplings", "method": {"name": "r²SCAN", "program": "dft", "known_error": "In our tests on 74 crystals, none a known magnet or with a U, 83 quadrupole couplings lay typically 10% from the measured ones, but small ones can be far off, and in four salts with nearly degenerate d orbitals Fe's Mössbauer splittings were mostly 1.6 to 3 times too large."}, "notes": ["The gradients are for atoms at rest. Vzz is the tensor's principal value of largest size. A coupling is the size of eQVzz/h, for the isotope's tabulated quadrupole moment Q (Stone, IAEA, INDC(NDS)-0833, 2021). A site's number counts its element's sites in the structure's order.", "The gradients are those of the magnetic state, whose order, uneven filling of the orbitals or slight distortion can give a site a gradient or an asymmetry that the structure's symmetry forbids. Where it makes a site's atoms differ, the largest is given. An NQR line leaves out the hyperfine field of that order, which would split it."], "caution": "Some of these results are doubtful; see the notes after them.", "structure": {"cell": {"a": 3.759, "c": 19.01}, "sites": [["Y", "2g", 0, 0, 0.1927], ["Y", "2g", 0, 0, 0.3972], ["Sc", "1a", 0, 0, 0], ["Mg", "1d", 0.5, 0.5, 0.5], ["Mg", "2h", 0.5, 0.5, 0.089], ["Mg", "2h", 0.5, 0.5, 0.2951]], "relaxed_in": "r²SCAN", "starting_structure": "a calculated one from the Alexandria database"}, "values": {"sites": {"Y1": {"Vzz_1e21_V_per_m2": -0.69, "asymmetry": 0.0}, "Y2": {"Vzz_1e21_V_per_m2": -0.33, "asymmetry": 0.0}, "Sc": {"Vzz_1e21_V_per_m2": 0.41, "asymmetry": 0.0, "Vzz_axis": "along c", "isotope": "45Sc", "quadrupole_coupling_size_MHz": 2.17, "highest_NQR_line_MHz": 0.465}, "Mg1": {"Vzz_1e21_V_per_m2": -0.03}, "Mg2": {"Vzz_1e21_V_per_m2": -0.09, "asymmetry": 0.0, "isotope": "25Mg", "quadrupole_coupling_size_MHz": 0.441, "highest_NQR_line_MHz": 0.132}, "Mg3": {"Vzz_1e21_V_per_m2": 0.0}}}, "ground_state": {"method": "r²SCAN", "program": "dft", "energy_above_hull_meV_per_atom": 6, "magnetic_order": "antiferromagnetic", "kind_of_order_is_decided_in_this_method": false}, "notes_on_the_results": {"notes": ["At Mg3, Vzz is under 0.005 in size, and is counted as zero.", "At Y1, Y2, Mg1 and Mg2, a coarser mesh of k-points may change the gradient by up to a quarter, or by 0.04 × 10²¹ V/m² where it is small.", "At Mg1 the asymmetry comes out as 0.00, and 25Mg's coupling and highest NQR line as 0.146 and 0.044 MHz. Only Vzz is given as a value, and it shows only that the gradient is near zero, since in a metal so small a one may be mostly the k-mesh's noise.", "The remaining notes are on the crystal's structure and ground state.", "The magnetic order is undecided, since the lowest states are too close to rank with confidence. DFT often gives a metal weak moments that the real one lacks, so this one's may not be real."]}, "run_times": {"this_property": ["r²SCAN single point with electric field gradients, 2 runs (20 atoms, spin-polarised): 1.7 min (196 k-points) and 1.8 min (392 k-points) on 16 vCPUs (AMD EPYC)."]}}